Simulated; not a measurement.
{"formula": "KTl2SbI6", "space_group": "R3", "property": "relaxed structure and formation energy", "method": {"name": "r²SCAN+rVV10", "program": "our DFT code"}, "notes": ["A learned potential took the relaxation's first steps, and DFT finished it. No distortion of lower symmetry was looked for, except any that an order of spins or orbitals brings, so the crystal may be unstable against one.", "The values with spin–orbit coupling rest on a further run, with no atom moved. All the others leave it out. In our tests on six compounds, our DFT code and VASP differed by 0.01 eV per atom on average in the coupling's effect on the formation energy.", "The hull is built from a list of measured and predicted phases of these elements, in the same method. Most of those were relaxed by a learned potential and then loosely by DFT, which in a few left the potential's cell as it was.", "Without spin–orbit coupling, which lowers free atoms of Tl, Pb, Bi and Po, the cohesive energy is too high.", "A label such as Tl1 counts that element's sites, in the structure's order.", "The formation energy is relative to bcc K, hcp Tl, rhombohedral Sb and solid I₂.", "Our list of phases has no other structure of this formula, so none was compared.", "Without spin–orbit coupling, the gap in r²SCAN+rVV10 of a halide of Tl or Pb is typically about 10% too narrow.", "With spin–orbit coupling a gap in r²SCAN+rVV10 is usually too narrow, so it needn't be nearer the real one than the gap without."], "values": {"formation_energy_eV_per_atom": -0.726, "energy_above_hull_meV_per_atom": 61, "cohesive_energy_eV_per_atom": 2.44, "band_gap_eV": 2.62, "gap_is_direct": false, "least_direct_gap_eV": 2.65, "density_g_per_cm3": 4.94, "volume_Å3_per_atom": 44.73, "magnetic_order": "none", "formation_energy_with_spin_orbit_eV_per_atom": -0.681, "band_gap_with_spin_orbit_eV": 2.26, "least_direct_gap_with_spin_orbit_eV": 2.29, "dimensions_of_bonding": 3, "is_polar": true, "nearest_neighbours_Å": {"Sb–I": 3.02, "K–I": 3.37, "Tl–I": 3.47}, "neighbours": {"K": "6 I (3 at 3.37 and 3 at 3.48 Å) [KI₆ octahedron, angles 81 to 105°]", "Tl1": "6 I (3 at 3.47 and 3 at 3.56 Å) [TlI₆ octahedron, angles 73 to 106°]", "Tl2": "6 I (3 at 3.48 and 3 at 3.52 Å)", "Sb": "6 I (3 at 3.02 and 3 at 3.04 Å) [SbI₆ octahedron, angles 87 to 94°]", "I1": "1 Sb at 3.02 Å, 1 K at 3.37 Å and 2 Tl at 3.47 and 3.52 Å", "I2": "1 Sb at 3.04 Å, 2 Tl at 3.48 and 3.56 Å and 1 K at 3.48 Å"}, "lowest_mixture_of_other_formulas": [{"formula": "Tl3SbI6", "space_group": "P2_1/c", "share_of_atoms": 0.667, "formation_energy_eV_per_atom": -0.594, "structure_is_by_analogy": true}, {"formula": "K3Sb2I9", "space_group": "P2_1/c", "share_of_atoms": 0.233, "formation_energy_eV_per_atom": -0.95, "structure_is_by_analogy": true}, {"formula": "KI", "space_group": "Fm-3m", "share_of_atoms": 0.1, "formation_energy_eV_per_atom": -1.693, "structure_is_from": "the Materials Project"}], "energy_above_that_mixture_meV_per_atom": 61}, "structure": {"cell": {"a": 8.647, "c": 20.725}, "sites": [["K", "3a", 0, 0, 0], ["Tl", "3a", 0, 0, 0.205], ["Tl", "3a", 0, 0, 0.726], ["Sb", "3a", 0, 0, 0.5138], ["I", "9b", 0.0095, 0.7271, 0.6021], ["I", "9b", 0.067, 0.3531, 0.0992]], "relaxed_in": "r²SCAN+rVV10", "before_relaxation": {"source": "a calculated one from the Alexandria database", "space_group": "R3", "cell": {"a": 8.67, "c": 22.378}, "sites": [["K", "3a", 0, 0, 0], ["Tl", "3a", 0, 0, 0.1955], ["Tl", "3a", 0, 0, 0.7069], ["Sb", "3a", 0, 0, 0.5089], ["I", "9b", 0.0121, 0.7264, 0.592], ["I", "9b", 0.058, 0.3573, 0.0993]]}}, "notes_on_the_results": {"notes": ["Through its 6 I, Tl1 shares edges with 3 Sb, and corners with 6 Tl (Tl–I–Tl 112 to 130°). Through its 6 I, Tl2 shares a face with 1 Sb, and corners with 6 Tl (Tl–I–Tl 112 to 130°) and 3 Sb. Through its 6 I, Sb shares a face with 1 Tl, edges with 3 Tl, and corners with 3 Tl. That count leaves out K.", "No moments survive from a start with parallel spins.", "The band gap is indirect, from Γ to a point near k = (0.46, −0.09, 0.39). The least direct gap lies at the zone-boundary point k = (0, 0, 1.5). Here k is in the reciprocal axes of the conventional cell."], "on_the_method": {"known_error": "On compounds with a large volume per atom in our tests, it missed measured formation enthalpies by 0.06 eV per atom and volumes by 1.7% on average. Its competing phases and elements may have used any of our builds. Put on one zero, their energies agreed within 0.13 meV per atom in nine of ten, but about one magnetic run in fifty ended in another state."}}, "run_times": {"relaxation_and_ground_state": ["The learned potential PET-MAD, first guess at the structure, which DFT may not use (10 atoms): 12 s on 4 vCPUs (AMD EPYC).", "Our DFT code, r²SCAN+rVV10 single point, 2 runs (10 atoms): 11 s (16 k-points) and 29 s (3×3×3 k-mesh, spin-polarised) on 4 vCPUs (Intel Xeon).", "Our DFT code, r²SCAN+rVV10 relaxation, 2 runs (10 atoms): 9 s (98 k-points, 2 steps) and 25 s (3×3×3 k-mesh, 8 steps) on 16 vCPUs.", "Our DFT code, r²SCAN+rVV10 single point with band energies, 2 runs (10 atoms, 3×3×3 k-mesh): 13 s (bands at 44 k-points) and 18 s (bands at 37 k-points) on 16 vCPUs (Intel Xeon).", "Our DFT code, r²SCAN+rVV10 single point with band energies (10 atoms, 3×3×3 k-mesh, bands at 15 k-points): 25 s on 4 vCPUs (Intel Xeon).", "Our DFT code, r²SCAN+rVV10+SOC single point with band energies, 2 runs (10 atoms, 16 k-points): 14 s (bands at 9 k-points) and 18 s (with a search for the band edges over many further k-points) on 16 vCPUs (Intel Xeon).", "Together these used 31 vCPU-minutes."]}}